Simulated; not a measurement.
{"formula": "ErPdSb", "space_group": "F-43m", "property": "the elastic constants, and the bulk, shear and Young's moduli, in a hybrid", "method": {"name": "small strains in a hybrid, starting from the crystal as relaxed in HSEsol", "program": "dft", "run_in": "HSEsol", "as_run": ["The DFT code strained the relaxed crystal in HSEsol. Its stresses are corrected for a coarse k-mesh by runs of r²SCAN."], "in_general": "The crystal is strained slightly along each independent direction, in the hybrid that relaxed it and its own magnetic order. Each cell's atoms are relaxed on a coarse k-mesh, and r²SCAN's change of stress on a fine one corrects for that, except in a magnetic or correlated insulator, or where a strain nearly closes r²SCAN's gap. The moduli are Hill's means at 0 K. The DFT code relaxes the crystal and each strained cell's atoms, and gives the stresses. Our own scripts combine them and fit the constants.", "caveats": ["Those differ slightly, which adds to the error of any difference between the runs, and can by itself fail a check.", "Our PAW files hold the 4f electrons of Er in the core, as those of a trivalent ion, so its 4f moments and levels are left out unless a method treats that shell by name."]}, "notes": ["The DFT code strained the relaxed crystal in HSEsol. Its stresses are corrected for a coarse k-mesh by runs of r²SCAN."], "values": {"bulk_modulus_in_GPa": 107, "shear_modulus_in_GPa": 55, "Young's_modulus_in_GPa": 140}, "structure": {"cell": {"a": 6.448}, "sites": [["Er", "4a", 0, 0, 0], ["Pd", "4c", 0.25, 0.25, 0.25], ["Sb", "4b", 0.5, 0.5, 0.5]], "relaxed_in": "HSEsol", "starting_structure": "a calculated one from the Materials Project"}, "notes_on_the_results": {"notes": ["Elastic constants in GPa (atoms relaxed under strains of about 1%): C₁₁ = 171, C₁₂ = 75.3, C₄₄ = 59.8.", "A polycrystal, by Hill's mean: bulk modulus 107 GPa, shear modulus 54.8 GPa, Young's modulus 140 GPa, Poisson's ratio 0.28.", "Held at the hybrid's lattice and not its own, and with its atoms relaxed, r²SCAN gives a bulk modulus of 116 GPa and a shear modulus of 54.3 GPa."]}, "run_times": {"this_calculation": ["r²SCAN relaxation in a fixed cell for the elastic constants (3 atoms, 16×16×16 k-mesh, 1 step): 32 s on 4 vCPUs (Intel Xeon).", "r²SCAN relaxation in a fixed cell for the elastic constants, 2 runs (3 atoms, 16×16×16 k-mesh, 3 steps): 30 to 54 s each on 16 vCPUs.", "HSEsol relaxation in a fixed cell for the elastic constants, 2 runs (3 atoms, 5×5×5 k-mesh, 3 steps): 36 to 50 s each on 16 vCPUs (AMD EPYC).", "r²SCAN single point for the elastic constants, 2 runs (3 atoms, 5×5×5 k-mesh): 7 to 8 s each on 4 vCPUs (Intel Xeon).", "r²SCAN single point for the elastic constants, 2 runs (3 atoms, 16×16×16 k-mesh): 91 to 97 s each on 4 vCPUs (Intel Xeon).", "Together these used 61 vCPU-minutes."]}}